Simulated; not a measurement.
{"formula": "UO", "space_group": "R-3m", "property": "relaxed structure and ground state", "method": {"name": "r²SCAN+rVV10", "program": "dft", "spin_orbit_shift_from": {"band gap": "r²SCAN+rVV10+SOC", "formation energy": "r²SCAN+rVV10+SOC"}, "in_general": "The crystal is relaxed with density functional theory in a plane-wave PAW code, using r²SCAN+rVV10, with spin. That is r²SCAN, a meta-GGA functional, with the nonlocal rVV10 term for dispersion forces. DFT starts from a learned potential's guess (PET-MAD or PET-OMat) where that lies near the starting structure, and from the starting structure too where the guess goes far. A few collinear magnetic orders are tried wherever a moment survives, and the relaxation keeps the starting symmetry unless such an order lowers it. All this is at 0 K, for perfectly ordered crystals, without zero-point energy, spin–orbit coupling or a Hubbard U.", "caveats": ["The moments on uranium are the spins alone, without the orbital moment, which opposes the spin and is usually as large or larger. The real moments on uranium, and their order, may be quite different, and in many such metals they vanish.", "DFT can miss strong correlation in the 5f bands of uranium, so the real states at the Fermi level may be quite different.", "In our tests, r²SCAN's volumes for metals with moments on uranium ran from 4% too small to 7% too large.", "The ground state's runs didn't search the filling of the open d or f shell, so a state of lower energy, perhaps with a gap, may have been missed.", "Rock-salt UO is known only with some C or N in place of O. This is the ideal pure compound."]}, "notes": ["The moments on uranium are the spins alone, without the orbital moment, which opposes the spin and is usually as large or larger. The real moments on uranium, and their order, may be quite different, and in many such metals they vanish.", "Uranium has no stable isotope, so this crystal is radioactive."], "caution": "Some of these results are doubtful; see the notes after them.", "structure": {"cell": {"a": 3.26, "c": 9.329}, "sites": [["U", "3a", 0, 0, 0], ["O", "3b", 0, 0, 0.5]], "relaxed_in": "r²SCAN+rVV10", "starting_structure": "a calculated one from the Materials Project", "before_relaxation": {"space_group": "Fm-3m", "cell": {"a": 4.863}, "sites": [["U", "4a", 0, 0, 0], ["O", "4b", 0.5, 0.5, 0.5]]}}, "values": {"volume_Å3_per_atom": 14.31, "density_g_per_cm3": 14.74, "formation_energy_eV_per_atom": -2.593, "cohesive_energy_eV_per_atom": 7.02, "band_gap_eV": 0.0, "formation_energy_with_spin_orbit_eV_per_atom": -2.59, "band_gap_with_spin_orbit_eV": 0.0, "magnetic_order": "ferromagnetic", "net_spin_moment_μB_per_formula_unit": 2.13, "largest_atomic_spin_moment_μB": 1.67}, "notes_on_the_results": {"notes": ["Relaxed UO: space group R-3m, 2 atoms in the primitive cell, 14.31 Å³ per atom, 14.74 g/cm³", "The crystal began in space group Fm-3m with 2 atoms in the primitive cell, and lost some of that symmetry.", "Neighbours: U has 6 O at 2.44 Å and 6 U at 3.26 Å [UO₆ octahedron, angles 84 to 96°]. O has 6 U at 2.44 Å.", "Formation energy: −2.593 eV per atom, from α-U (space group Cmcm) and O₂ molecules.", "A partly filled 5f shell has several states in r²SCAN, and a calculation can end in one that is up to 0.1 eV per atom above the lowest, with another gap and another ranking of the magnetic orders. In our tests, r²SCAN's volumes for metals with moments on uranium ran from 4% too small to 7% too large. An order of the 5f electrons can distort a crystal far more here than it really does: in our tests in r²SCAN it strained a cubic one by 3.5%, where at most 0.07% has been measured.", "Magnetism: ferromagnetic, with a net moment of 2.13 μB per formula unit (μ₀M = 0.866 T). The pairs that O bridges at over 140° are U–O–U at 4.88 Å (180°). The moments within atomic spheres, whose radii are about 0.4 of each atom's shortest bond and so grow with it, are U 1.67, O −0.03 μB.", "This is the lowest state found from 20 collinear starts. On one structure close to the final one, rougher runs with fewer k-points give the states these energies in meV per U, by the share of U–U pairs that are opposed: parallel, 0; none at 3.26 Å, half at 3.63 Å and half at 4.88 Å, +17.6; none at 3.26 Å, all at 3.63 Å and all at 4.88 Å, +36; 2/3 at 3.26 Å, 1/3 at 3.63 Å and all at 4.88 Å, +136. One opposed order ends in a cell of another shape, which differs from this one by a strain of up to 14%, and lies 36 meV per U above this state. That isn't a coupling of the spins, and isn't counted as one. The list leaves out further states, from +181 up.", "The starting symmetry leaves electrons in a partly filled degenerate level, so strains that split it were tried too, and led to this state.", "Parallel spins gain 94 meV per U on leaving the crystal's symmetry, under which the electrons share a degenerate level's orbitals equally. That comes from filling some of those orbitals rather than others, together with the distortion, and mostly from the filling if the atoms hardly move.", "Spin–orbit coupling, which is left out here, splits an f shell's levels by itself, so the real crystal may have no such gain and no such distortion.", "Band gap (r²SCAN+rVV10): none, so it is a metal. The density of states at the Fermi level, averaged over about 0.1 eV, is 0.61 per eV per atom. Its spin polarisation is 46%, in favour of the majority spin. DFT can miss strong correlation in the 5f bands of uranium, so the real states at the Fermi level may be quite different.", "In r²SCAN+rVV10 it is a metal with spin–orbit coupling and without it. The coupling lowers the density of states at the Fermi level by 0.03 per eV per atom, to 0.58.", "Spin moments in μB with the coupling (and without it, on the same k-mesh), started from the ground state's own along c: U 1.53 (1.68), net 1.99 (2.14) per formula unit. Orbital moments aren't counted.", "In r²SCAN+rVV10 the coupling raises the formation energy by 0.003 eV per atom, to −2.590."], "on_the_method": {"caveats": ["An order of the 5f electrons can distort a crystal far more here than it really does: in our tests in r²SCAN it strained a cubic one by 3.5%, where at most 0.07% has been measured."]}}, "run_times": {"this_calculation": ["The learned potential PET-OMat, first guess at the structure, which DFT may not use (2 atoms): 12 s on 4 vCPUs (AMD EPYC).", "r²SCAN+rVV10 single point, 27 runs: from 2 s (2 atoms, 9×9×9 k-mesh, light settings) to 41 s (4 atoms, 392 k-points, spin-polarised, light settings) on 4 vCPUs, summing to 6.0 min.", "r²SCAN+rVV10 single point, 2 runs (spin-polarised): 27 s (4 atoms, 4,000 k-points) and 56 s (8 atoms, 2,000 k-points) on 16 vCPUs (Intel Xeon).", "r²SCAN+rVV10 relaxation, 2 runs (2 atoms, spin-polarised): 27 s (19×19×19 k-mesh, 4 steps) and 33 s (15×15×15 k-mesh, 5 steps) on 4 vCPUs.", "r²SCAN+rVV10 relaxation, 11 runs (spin-polarised): from 27 s (2 atoms, 15×15×15 k-mesh, 2 steps) to 11 min (4 atoms, 3,600 k-points, 12 steps) on 16 vCPUs (Intel Xeon), summing to 23 min.", "r²SCAN+rVV10 single point with band energies (2 atoms, 20×20×20 k-mesh, bands at 781 k-points, spin-polarised): 36 s on 16 vCPUs (Intel Xeon).", "r²SCAN+rVV10 single point with density of states (2 atoms, 5,488 k-points, spin-polarised): 38 s on 4 vCPUs (Intel Xeon).", "r²SCAN+rVV10+SOC single point with density of states (2 atoms, 5,488 k-points): 88 s on 16 vCPUs (Intel Xeon).", "Together these used 7.6 vCPU-hours."]}}